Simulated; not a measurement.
{"series": "Substitutes for C, and its vacancy, at the basal 90° Shockley partial (Si core; double period) in 4H-SiC", "what_changes": "the defect", "about": "These values are gathered from the members' own records, and the series may have further members that aren't given here. A pair of members is compared in the methods that have both. The methods disagree on it if two put it in opposite orders, each by more than any stated margin, and it's otherwise too close to tell if one is within that margin. Signs are counted likewise. A percentage is null where the mean size is within the margin. Agreement between methods doesn't show that they're right.", "quantities": [{"quantity": "the binding energy at the best place found, with the Fermi level at mid-gap unless a note says otherwise, in eV (positive for attraction)", "methods_and_checks": ["Plane-wave PAW DFT, on periodic arrays of dislocations 1 to 4 nm apart. r²SCAN relaxed the structures, and the other methods are single points. This kind of calculation missed its small check against measurements. In Si, r²SCAN binds neutral O 44% and neutral B 90% more strongly than measured, and neutral Au 53% more weakly, though measurements average over sites. A weaker check of sites, mostly against images of nitride alloys, passed with 9 of 10: in eight cases in GaN, AlN and diamond (four from one experiment) r²SCAN puts the solute on the observed side of the core, as its size alone would, and in GaN it picks the dislocation that gathers more Al, but not the one that gathers more Mg. Binding energies in other hosts, and the charge levels, are unchecked."], "members": [{"member": "vacancy", "note": "Its charge is 0 at the core and +2 in the perfect crystal.", "r²SCAN": 2.57, "HSE06": 2.28, "dielectric-dependent r²SCAN hybrid": 2.43}, {"member": "B", "note": "Its charge is −1 at the core and −1 in the perfect crystal.", "r²SCAN": 0.94, "HSE06": 0.97, "dielectric-dependent r²SCAN hybrid": 0.97}, {"member": "N", "note": "Its charge is +1 at the core and +1 in the perfect crystal.", "r²SCAN": 0.36, "HSE06": 0.35, "dielectric-dependent r²SCAN hybrid": 0.37}, {"member": "O", "note": "Its charge is 0 at the core and +2 in the perfect crystal.", "r²SCAN": 1.13, "HSE06": 0.86, "dielectric-dependent r²SCAN hybrid": 1.04}, {"member": "F", "note": "Its charge is +1 at the core and +1 in the perfect crystal.", "r²SCAN": 2.34, "HSE06": 2.31, "dielectric-dependent r²SCAN hybrid": 2.39}, {"member": "Si", "r²SCAN": 2.36, "HSE06": 2.36, "dielectric-dependent r²SCAN hybrid": 2.42}, {"member": "P", "note": "Its charge is +1 at the core and +1 in the perfect crystal.", "r²SCAN": 1.65, "HSE06": 1.62, "dielectric-dependent r²SCAN hybrid": 1.69}, {"member": "S", "note": "Its charge is +2 at the core and +2 in the perfect crystal.", "r²SCAN": 1.32, "HSE06": 1.28, "dielectric-dependent r²SCAN hybrid": 1.35}, {"member": "Cl", "note": "Its charge is +3 at the core and +3 in the perfect crystal.", "r²SCAN": 1.51, "HSE06": 1.45, "dielectric-dependent r²SCAN hybrid": 1.54}], "agreement": {"margin": 0.03, "all methods": {"on_each_member's_sign": {"agree": 9, "disagree": 0}, "on_each_pair's_order": {"agree": 32, "disagree": 2, "too_close_to_tell": 2}}, "HSE06 against r²SCAN": {"on_each_member's_sign": {"agree": 9, "disagree": 0}, "on_each_pair's_order": {"agree": 32, "disagree": 2, "too_close_to_tell": 2}, "mean_difference": -0.0778, "mean_absolute_difference_as_percent_of_the_mean_size": 5.4, "mean_absolute_difference_in_changes_between_members_as_percent_of_their_mean_size": 13.9}, "dielectric-dependent r²SCAN hybrid against r²SCAN": {"on_each_member's_sign": {"agree": 9, "disagree": 0}, "on_each_pair's_order": {"agree": 34, "disagree": 0, "too_close_to_tell": 2}, "mean_difference": 0.00222, "mean_absolute_difference_as_percent_of_the_mean_size": 3.4, "mean_absolute_difference_in_changes_between_members_as_percent_of_their_mean_size": 8.1}}}]}